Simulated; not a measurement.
{"formula": "SrAu2Ge2", "space_group": "I4/mmm", "property": "surface energy and work function", "of": {"face": "(1 0 1)", "termination": "half a plane of Sr, with Au at 1.04 Å beneath it as cut"}, "method": {"name": "r²SCAN on a slab", "program": "dft", "known_error": "In our r²SCAN tests, work functions were 0.2 eV too low on average and up to 0.7 (37 faces of 16 crystals), and five elements' mean surface energies within 21% of measurement; compounds' are untested."}, "notes": ["The surface stress is rough: in our test on one face of a metal, it went from 0.8 to 1.9 N/m with the mesh and the thickness.", "The cut leaves half of one plane on each side, and a face that ends in a whole plane can have very different values.", "The cut breaks 15.5 Sr–Au (3.45 Å), 15.5 Sr–Ge (3.45 Å), 7.8 Au–Au (3.22 Å) and 7.8 Au–Ge (2.64 Å) bonds per nm², for the two new faces together.", "The slab is bare and stoichiometric. A learned potential (PET-OMat) chose its cut and starting positions, from which r²SCAN relaxed it. A reconstruction may have been missed, and no other thickness was tried.", "The values leave out spin–orbit coupling."], "caution": "Some of these results are doubtful; see the notes after them.", "values": {"surface_energy_J_per_m2": 0.75, "work_function_eV": 3.18, "tensile_surface_stress_averaged_over_directions_N_per_m": 1.5, "outer_atoms_move_out_from_slab_middle_A": {"Sr": -0.24}}, "structure": {"cell": {"a": 4.549, "c": 10.365}, "sites": [["Sr", "2a", 0, 0, 0], ["Au", "4d", 0, 0.5, 0.25], ["Ge", "4e", 0, 0, 0.3789]], "relaxed_in": "r²SCAN", "starting_structure": "a measured one from the Crystallography Open Database", "slab": {"atoms": 40, "thickness_A": 16.7, "surface_cell": {"a": 4.55, "b": 11.32, "gamma": 90.0}}}, "ground_state": {"method": "r²SCAN", "program": "dft", "energy_above_hull_meV_per_atom": 0, "magnetic_order": "none"}, "notes_on_the_results": {"notes": ["Relaxing moves Au atoms by up to 1.1 Å, so the values are of a face that has rearranged, and may no longer end as it was cut.", "Another cut of this face gives 0.82 J/m², as the mean of its two sides."]}, "run_times": {"this_property": ["The learned potential PET-OMat, first guess at the structure, which DFT may not use (5 atoms): 10 s on 4 vCPUs (AMD EPYC).", "The learned potential PET-OMat, screening and relaxations of candidate slabs, 3 runs (at most 112 atoms): from 36 s (1 face) to 3.9 min (13 faces) on 16 vCPUs, summing to 5.2 min.", "r²SCAN relaxation in a fixed cell, 6 runs (cell with vacuum): from 24 s (15 atoms, 64 k-points, 5 steps) to 2.0 min (30 atoms, 64 k-points, 8 steps) on 16 vCPUs (AMD EPYC), summing to 7.5 min.", "r²SCAN single point, 7 runs: from 26 s (10 atoms, 960 k-points) to 93 s (30 atoms, 84 k-points, cell with vacuum) on 16 vCPUs, summing to 6.6 min.", "r²SCAN single point, 4 runs: from 43 s (5 atoms, 1,872 k-points) to 84 s (5 atoms, 2,016 k-points) on 4 vCPUs (AMD EPYC), summing to 4.0 min.", "Together these used 5.4 vCPU-hours.", "These runs were for 6 cuts of its faces together."]}}